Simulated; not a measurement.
{"material": "amorphous Ge₁₃P₁₀S₄₀Te₃₇", "nominal_atomic_percent": {"Ge": 13.0, "P": 10.0, "S": 40.0, "Te": 37.0}, "how_its_cells_were_made": "A learned potential (a NEP) cooled 6 melts of about 100 atoms (starting temperature 1200 K) at 0.7 K/ps, under 0.3 GPa, and another, PET-MAD, annealed them. VASP, in r²SCAN+rVV10 without spin, then relaxed each glass's atoms and volume at 0 K. The melts were cooled under a load, which was chosen to bring six trial glasses near their measured densities. So fast a quench leaves more disorder than a real glass has, and the composition may really crystallise or unmix.", "caution": "Some of these results are doubtful; see the notes after them.", "cell": "Number 4 of 6. One cell's values scatter about the glass's.", "atoms_in_the_cell": {"Ge": 13, "P": 10, "S": 40, "Te": 37}, "structure": {"method": "A learned potential's quench, last relaxed in r²SCAN+rVV10 by our DFT code.", "cubic_cell_side_angstrom": 14.521, "positions_angstrom": {"Ge": [[7.05, 1.54, 13.69], [1.84, 12.11, 10.6], [13.55, 2.71, 14.12], [2.9, 13.78, 7.59], [4.54, 8.88, 1.69], [2.04, 7.6, 3.56], [4.88, 11.36, 8.96], [8.91, 6.35, 1.15], [7.01, 12.69, 0.17], [9.98, 3.15, 0.2], [0.28, 2.13, 2.73], [1.44, 10.7, 2.28], [6.99, 9.09, 0.03]], "P": [[13.63, 12.26, 0.5], [6.11, 8.39, 7.8], [13.86, 13.38, 2.44], [8.86, 11.75, 2.82], [7.21, 9.25, 9.64], [4.78, 13.36, 12.22], [2.4, 0.68, 4.71], [2.03, 6.46, 6.29], [14.2, 2.13, 11.34], [7.2, 3.27, 2.25]], "S": [[5.25, 10.24, 7.06], [0.27, 1.14, 13.16], [3.19, 10.41, 10.05], [0.47, 8.7, 2.46], [8.35, 14.25, 13.81], [2.94, 1.32, 6.72], [4.84, 13.05, 14.33], [9.21, 9.27, 8.99], [8.38, 10.98, 4.68], [1.11, 13.38, 8.87], [8.53, 3.07, 13.03], [1.09, 5.8, 4.45], [3.73, 6.91, 2.29], [2.64, 8.41, 5.53], [2.67, 13.54, 12.15], [7.62, 8.18, 6.37], [5.98, 1.98, 1.13], [13.44, 3.93, 12.26], [4.71, 13.57, 8.89], [3.0, 12.28, 5.97], [6.59, 8.22, 11.2], [6.59, 3.19, 4.11], [9.16, 2.58, 2.22], [12.48, 10.71, 1.44], [0.05, 3.81, 1.24], [8.28, 7.46, 13.8], [3.63, 10.63, 2.76], [11.63, 1.65, 0.09], [4.81, 9.02, 14.0], [7.0, 5.06, 1.21], [7.01, 12.75, 2.38], [2.13, 2.64, 3.89], [4.24, 0.28, 3.7], [6.86, 11.28, 10.0], [0.37, 12.07, 3.72], [7.99, 10.92, 13.75], [0.8, 0.2, 1.68], [6.71, 8.99, 2.25], [10.71, 5.23, 0.3], [1.07, 11.49, 0.24]], "Te": [[11.74, 9.38, 14.07], [8.61, 0.3, 5.22], [13.23, 8.25, 5.94], [2.44, 6.84, 11.19], [11.83, 7.03, 9.0], [13.69, 4.11, 6.74], [1.47, 7.98, 13.46], [12.9, 0.1, 5.74], [10.17, 5.66, 10.7], [4.09, 5.02, 6.12], [9.79, 7.85, 3.19], [10.27, 12.37, 11.53], [14.14, 10.05, 7.89], [12.54, 13.29, 10.21], [9.98, 4.85, 6.25], [8.31, 14.42, 9.31], [13.76, 1.65, 7.99], [11.91, 11.65, 7.53], [11.73, 6.17, 4.0], [7.04, 5.66, 9.65], [10.52, 9.71, 11.0], [8.8, 3.6, 8.88], [11.05, 9.86, 5.35], [7.53, 5.78, 5.53], [6.91, 1.68, 7.72], [8.61, 12.63, 6.93], [10.4, 13.64, 3.39], [10.93, 1.13, 9.16], [4.48, 4.71, 8.83], [13.4, 7.19, 13.93], [5.15, 13.12, 5.2], [14.11, 5.52, 9.12], [1.88, 2.8, 10.24], [12.56, 2.2, 4.03], [3.04, 4.33, 12.2], [14.2, 11.05, 11.45], [5.15, 1.39, 11.95]]}}, "density": {"method": "The volume that VASP's r²SCAN+rVV10 gave after the learned potential's quench.", "known_error": "It was about 4% under the measured density in 32 chalcogenide glasses and films.", "g_per_cm3": 3.94}, "thermal_conductivity": {"method": "Calculated by the harmonic theory of Allen and Feldman, in r²SCAN+rVV10 without spin, by our plane-wave PAW DFT code. That relaxed the cell's atoms again at its volume, to 0.003 eV/Å, and found its force constants by perturbation theory, at 300 eV and Γ. They were interpolated to 4×4×4 wavevectors. The long-ranged forces of the Born charges are left out in this cell, where the filled and empty levels at that k-point, which may be a defect's, lie within 0.5 eV, and the levels there are smeared by 0.05 eV. A mode's diffusivity sums its couplings to the others by the heat flux, and we gave that sum's delta function a Gaussian's standard deviation of 0.45 meV, which is four spacings of the lower half of the modes. The modes have Bose–Einstein statistics, and the structure is frozen at every temperature. Anharmonicity, the long free paths of sound waves, any electrons' heat and a film's interfaces are left out.", "known_error": "It usually reads low, and it failed its check on changes. For about 35 chalcogenide glasses and films at room temperature, it gave a median of about 0.75 of the measured value, and 0.6 to 1.15 for eight in ten. Most bulk selenides read about 0.7, as did Ge₂Sb₂Te₅, the best-measured film, while one laboratory's films and two Te-rich glasses mostly read high. It followed the changes among bulk Ge–Ga–Se glasses, but among like tellurides it did worse than assuming none. Other temperatures are unchecked, and many such glasses soften or crystallise below 600 K.", "at_300_k_w_per_m_k": 0.141, "along_x_y_and_z_at_300_k_w_per_m_k": [0.139, 0.149, 0.134], "by_temperature_w_per_m_k": {"100 K": 0.127, "150 K": 0.134, "200 K": 0.138, "250 K": 0.14, "300 K": 0.141, "400 K": 0.142, "500 K": 0.142, "600 K": 0.143}}, "notes_on_the_results": {"caution": ["Some or all of this glass's cells have partly unmixed, into domains about as wide as a cell. So the values can depend on the cell's size, and needn't be a uniform glass's. "]}, "run_times": ["r²SCAN+rVV10 relaxation, perturbation theory and Allen–Feldman sums in our DFT code (100 atoms): 732 s on 16 vCPUs (AMD EPYC)."]}